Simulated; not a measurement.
{"formula": "TiPd3", "space_group": "Pm-3m", "property": "plasma frequency and Fermi velocity", "method": {"name": "r²SCAN", "program": "The DFT code and BoltzTraP2 26.3.1", "known_error": "In our tests on 28 metals, its plasma frequencies missed the measured ones by 13% in the median and were mostly too high, most of all in the magnets Fe and FeSn, at 1.7 and 2.6 times the measured."}, "notes": ["BoltzTraP2 interpolated the bands from 140 irreducible k-points. The sums over the Fermi surface are at 300 K, without spin–orbit coupling. The plasma frequency is Drude's, unscreened. All electrons are taken to have one mean free path λ, which isn't calculated. Correlations that make electrons heavier are left out.", "The remaining notes are on the crystal's structure and ground state.", "A real form can lie above another if it is made at high pressure or temperature. DFT can also misrank two forms, as r²SCAN puts rutile above anatase, and hcp Co above bcc."], "caution": "The crystal's structure or ground state is in some doubt; see the notes after the results.", "structure": {"cell": {"a": 3.893}, "sites": [["Ti", "1a", 0, 0, 0], ["Pd", "3c", 0, 0.5, 0.5]], "relaxed_in": "r²SCAN", "starting_structure": "a calculated one from the Materials Project"}, "values": {"plasma_frequency_eV": 2.63, "rms_fermi_velocity_1e5_m_per_s": 3.58, "resistivity_times_mean_free_path_1e-16_ohm_m2": 32.0}, "ground_state": {"method": "r²SCAN", "program": "dft", "energy_above_hull_meV_per_atom": 9, "magnetic_order": "none"}, "notes_on_the_results": {"notes": ["The remaining notes are on the crystal's structure and ground state.", "The crystal lies 9 meV per atom above another structure of this formula, one from the Materials Project in space group P6_3/mmc."]}, "run_times": {"this_property": ["r²SCAN single point with band energies, 3 runs (4 atoms, 686 k-points): from 2 s (bands at 60 k-points) to 9 s (bands at 320 k-points) on 4 vCPUs (AMD EPYC), summing to 14 s.", "BoltzTraP2, band interpolation and Boltzmann transport, 2 runs (4 atoms, 5 bands): 10 s (60 irreducible k-points) and 10 s (140 irreducible k-points) on 4 vCPUs (AMD EPYC).", "Together these used 2.3 vCPU-minutes."]}}